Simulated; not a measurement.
{"formula": "ScMg5", "space_group": "P4/mmm", "property": "optical response and colour of a metal", "method": {"name": "r²SCAN", "program": "dft", "known_error": "In our tests on 21 metals, its reflectance near 633 nm missed the measured one by 4 percentage points in the median, but by 19 to 28 in copper, TiN and AuAl₂, and in an earlier test by 38 in VN."}, "notes": ["The spectrum is that of independent particles, without local fields or spin–orbit coupling. The free electrons' damping isn't calculated, but taken as 0.1 eV. The transitions between bands are smeared by 0.1 eV, and their lifetimes, which would smooth peaks and dips, are left out.", "A reflectance is a flat surface's at normal incidence, and the colour is that of its mirror reflection in daylight. They and ε are means over polarisations. The film is free-standing and has that mean ε, and the sunlight is AM1.5G. The sphere is far smaller than the wavelength, and a value for a range is a mean over photon energy.", "These are the figures of the magnetic order that is given, and can change much with that order. The plasma energy and colour can be far off if the moments are false.", "The lowest plasmon is taken as the first energy at which ε₁ rises through zero with an ε₂ under 2, or under 5 if that zero is sharp. The strongest peak of energy loss can lie far higher. Over 8 eV ε₁ often grazes zero, so the plasmon can be many eV wide, and another zero could have counted. Its energy hasn't been tested against measurement.", "The remaining notes are on the crystal's structure and ground state.", "r²SCAN can give a metal moments that are too large, or that the real one lacks, and can choose the wrong order."], "caution": "The crystal's structure or ground state is in some doubt; see the notes after the results.", "structure": {"cell": {"a": 3.354, "c": 12.156}, "sites": [["Sc", "1a", 0, 0, 0], ["Mg", "1d", 0.5, 0.5, 0.5], ["Mg", "2g", 0, 0, 0.3349], ["Mg", "2h", 0.5, 0.5, 0.1724]], "relaxed_in": "r²SCAN", "starting_structure": "a calculated one from the Alexandria database"}, "values": {"unscreened_plasma_energy_of_free_electrons_eV": 5.16, "least_unscreened_plasma_energy_over_polarisations_eV": 4.68, "polarisation_of_plasmon_and_onset": "across c", "lowest_plasmon_eV": 11.39, "interband_onset_eV": null, "reflectance_percent": {"450 nm": 80, "550 nm": 78, "633 nm": 78, "650 nm": 78}, "permittivity_at_633_nm": {"ε1": -24, "ε2": 22}, "interband_ε2": {"0.5 eV": 55, "0.75 eV": 53, "1 eV": 66, "1.25 eV": 56, "1.5 eV": 39, "2 eV": 21, "3 eV": 5.8, "5 eV": 1.7}, "plasmonic_quality_−ε1/ε2_at_633_nm": 1.1, "colour_CIELAB": {"L*": 91, "a*": 0, "b*": -2, "C*": 2}, "sunlight_absorbed_by_an_opaque_piece_percent": 23, "daylight_through_a_10_nm_film_percent": 18, "width_of_hyperbolic_range_eV": 0.0, "absorption_of_a_small_sphere_in_water_um2_per_um3": {"400 to 700 nm": 9.3, "700 to 1350 nm": 2.6}, "mean_interband_ε2_from_800_to_2500_nm": 54}, "ground_state": {"method": "r²SCAN", "program": "dft", "energy_above_hull_meV_per_atom": 5, "magnetic_order": "ferromagnetic", "kind_of_order_is_decided_in_this_method": false}, "notes_on_the_results": {"notes": ["The free electrons' plasma energy is 5.16 eV (5.4 across c and 4.7 along c). The plasmon is given for light polarised across c, where the crystal conducts best. With the transitions between bands, the lowest plasmon lies at 11.39 eV, where that polarisation's ε₁ rises through zero and ε₂, with the free electrons' part, is 0.10.", "Up to 8 eV, the mean ε₂ of the transitions between bands has a local peak of 65 at 1.0 eV. For light polarised across c, the ε₂ of the transitions between bands is already over 1 at 0.3 eV, the lowest energy that is looked at, so no onset is given. A clear window, in which it stays under 1 just above the plasmon, is looked for only where the plasmon lies under 5 eV.", "The absorption of a small sphere of it in water has no strong, clear peak between 0.5 and 5 eV, but rises to 364 μm² per μm³ by 5 eV. The sphere's plasmon needs ε₁ near −3.5 and a small ε₂.", "From 0.86 eV to 1.00 eV, ε₁ is negative for one polarisation and positive for another. But to count as hyperbolic it has to be larger in size than ε₂ in both, and no such range is 0.05 eV wide. Within that stretch it comes nearest at 0.92 eV, where ε is −7.2 + 66i across c and 2.9 + 67i along c.", "The remaining notes are on the crystal's structure and ground state.", "The magnetic order is undecided, since the lowest states are too close to rank with confidence."]}, "run_times": {"this_property": ["r²SCAN single point with independent-particle optics (6 atoms, 676 k-points, 338-point k-mesh for the optics, 76 bands, k·p interpolation between the k-points, spin-polarised): 60 s on 4 vCPUs (AMD EPYC)."]}}